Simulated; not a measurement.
{"formula": "HfNbNi14", "space_group": "P4/mmm", "property": "magnetocrystalline anisotropy and orbital moments", "method": {"name": "r²SCAN with spin–orbit coupling, in the projected form, by second variation, summed by tetrahedra, without the spins' canting", "program": "dft", "known_error": "On 20 ferromagnetic metals in our tests, given their measured structures and orders, it had the measured easy direction for 16 and the anisotropy constant within a factor of two for 10, but another order can reverse its sign. r²SCAN has no unique form for spins that can tilt. On 60 random magnets with small cells, in the DFT code but with smearing, older PAW data and coarser k-meshes, the spin–orbit part in its multicollinear form, which we trust less, differed from the projected form's by a median of 21%, and had the other sign for 6."}, "notes": ["The anisotropy field is 2K/M, the magnetic hardness is √(K/μ₀M²), and the bound on the energy product is for a coercivity as large as that field.", "With so heavy an element, second variation can be a third off a self-consistent result.", "The anisotropy is for 0 K, and includes the dipolar energy. We haven't tested the orbital moments against measurements.", "An element's sites are numbered as they come in the structure.", "The remaining notes are on the crystal's structure and ground state.", "r²SCAN can give a metal moments that are too large, or that the real one lacks, and can choose the wrong order."], "caution": "The crystal's structure or ground state is in some doubt; see the notes after the results.", "structure": {"cell": {"a": 5.087, "c": 7.09}, "sites": [["Hf", "1a", 0, 0, 0], ["Nb", "1c", 0.5, 0.5, 0], ["Ni", "1b", 0, 0, 0.5], ["Ni", "1d", 0.5, 0.5, 0.5], ["Ni", "2e", 0, 0.5, 0.5], ["Ni", "2f", 0, 0.5, 0], ["Ni", "8r", 0.2525, 0.2525, 0.2628]], "relaxed_in": "r²SCAN", "starting_structure": "a calculated one from the Alexandria database"}, "values": {"anisotropy_constant_MJ_per_m3": 0.15, "anisotropy_energy_meV_per_magnetic_atom": 0.043, "easy_axis": "b", "hard_axis": "a", "direction_is_clear_of_the_k_point_error": true, "anisotropy_field_T": 1.1, "magnetic_hardness_parameter": 1.21, "bound_on_the_energy_product_kJ_per_m3": 26, "spin_magnetisation_T": 0.36, "orbital_moments_μB": {"spins along b": {"Hf": -0.003, "Ni1": 0.087, "Ni2": 0.069, "Ni3": 0.051, "Ni5": 0.022}, "spins along c": {"Hf": -0.002, "Ni1": 0.077, "Ni2": 0.075, "Ni3": 0.044, "Ni5": 0.027}}}, "ground_state": {"method": "r²SCAN", "program": "dft", "energy_above_hull_meV_per_atom": 50, "magnetic_order": "ferromagnetic"}, "notes_on_the_results": {"notes": ["Spin–orbit coupling is added to the collinear state by second variation. In r²SCAN the spin moments within atomic spheres are Hf −0.06; Nb −0.10; Ni1 0.98; Ni2 1.03; Ni3 0.80 and 0.69; Ni5 0.38 μB. The magnetic atoms are taken to be those of Ni1, Ni2 and Ni3.", "The easiest direction is b. Spins along c cost 0.043 meV per magnetic atom more, and along a, the hardest, 0.045. The barrier between the first two is K = 0.151 MJ/m³, to within about 0.032 from the k-points and how they are summed. The order has less symmetry than the crystal, and these directions are for one of its domains.", "In meV per magnetic atom, the energy along c less that along b is made of +0.0262 from spin–orbit coupling in second variation with smearing, +0.0078 from removing the smearing and +0.0094 from the dipolar fields between the atoms (without a sample's shape). Half the change in each element's spin–orbit energy is Hf +0.0088, Nb −0.0007, Ni +0.0135. That splits what two elements cause together equally between them, and would add up to the first part if second order were exact.", "Orbital moments are means over a site's atoms, projected on orthogonalised (Löwdin) atomic orbitals, in second variation, and positive where parallel to the atom's spin.", "The dipolar part is summed over the spin density of the run without spin–orbit coupling. It leaves out each atom's field on itself, taking an atom to be all the points that lie nearest to it. With touching spheres as the atoms, it would be +0.0093 meV per magnetic atom, in place of +0.0094.", "In its projected form, r²SCAN sees the spin density only along the direction that is being tested, so a tilt of the spins away from that direction has no exchange field. Symmetry lets the spins cant when they lie along some of these directions. The projected form leaves out the energy of that canting, which can exceed the whole anisotropy, and reverse its sign.", "The finest k-mesh has 1,728 points. The directions' energies are summed on it by tetrahedra, which have no smearing but converge more slowly with the k-mesh. The density, the spin and orbital moments and the elements' shares have a Gaussian smearing of 0.1 eV. The PAW data and the cutoff, of 528 eV, are the defaults of the DFT code.", "The remaining notes are on the crystal's structure and ground state.", "A distortion to a lower symmetry shifts atoms by up to 0.01 Å, which is averaged out in the structure that is given."]}, "run_times": {"this_property": ["r²SCAN single point (16 atoms, 216 k-points, spin-polarised): 48 s on 8 vCPUs (Intel Xeon).", "NumPy and SciPy, dipolar sum over the spin density: 7 s on 8 vCPUs (Intel Xeon).", "r²SCAN single point with force-theorem magnetic anisotropy, continued from the converged state (16 atoms, 216 k-points, 1,728-point k-mesh for the non-self-consistent bands, spin-polarised): 5.5 min on 8 vCPUs (Intel Xeon).", "Together these used 51 vCPU-minutes."]}}